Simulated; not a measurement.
{"formula": "MgRu2O6", "space_group": "P321", "property": "magnetic moments under pressure", "method": {"name": "r²SCAN, from cells of slightly less and more volume with the shape and atoms relaxed, at 0 K", "program": "dft", "known_error": "In our tests of r²SCAN on three strongly magnetic metals, the net moment's fall with pressure was within 12% of the measured one in two of them, but three times too small in YFe₂, and in 29 crystals whose d ln m/d ln V was 1 or more, another meta-GGA found no magnetic order in half, and typically differed by a factor of two in the rest."}, "notes": ["The remaining notes are on the crystal's structure and ground state.", "Without a U, r²SCAN can turn an insulating oxide or halide with moments into a metal.", "r²SCAN can give a metal moments that are too large, or that the real one lacks, and can choose the wrong order."], "caution": "The crystal's structure or ground state is in some doubt; see the notes after the results.", "values": {"log_moment_slope_with_log_volume": 0.96, "hydrostatic_bulk_modulus_GPa": 218}, "structure": {"cell": {"a": 8.559, "c": 4.312}, "sites": [["Mg", "1a", 0, 0, 0], ["Mg", "2d", "1/3", "2/3", 0.4974], ["Ru", "3e", 0.3438, 0, 0], ["Ru", "3f", 0.6775, 0, 0.5], ["O", "6g", 0.1029, 0.5583, 0.2504], ["O", "6g", 0.1107, 0.2307, 0.2436], ["O", "6g", 0.2157, 0.4357, 0.7435]], "relaxed_in": "r²SCAN", "starting_structure": "a calculated one from the Alexandria database"}, "ground_state": {"method": "r²SCAN", "program": "dft", "energy_above_hull_meV_per_atom": 52, "magnetic_order": "ferrimagnetic"}, "notes_on_the_results": {"notes": ["With 2% less and more volume (steps of 0.02 in ln V), and the shape and atoms relaxed, in the same magnetic order, the pressure changes by +4.55 and −4.18 GPa, which is a bulk modulus of 218 GPa. Each 1% of volume changes a by 0.28% and c by 0.43%.", "The integral of the spin density's size, which is 0.42 μB per atom, changes by −1.93% when squeezed and by +1.89% when stretched, so d ln m/d ln V is 0.96. The net moment changes by +0.002 and −0.001 μB per formula unit.", "The remaining notes are on the crystal's structure and ground state.", "The crystal lies 52 meV per atom above another structure of this formula, one from OQMD in space group P4_2/mnm.", "Its opposed Ru moments are equal, as in an antiferromagnet, and it counts as ferrimagnetic only because no symmetry relates their sites.", "The ground state leaves out spin–orbit coupling, which is strong on Ru, and can change or remove the moments, and with them the order and any gap."]}, "run_times": {"this_property": ["r²SCAN relaxation in a fixed cell, 5 runs (27 atoms, 360 k-points, spin-polarised): from 64 s (1 step) to 2.2 min (4 steps) on 16 vCPUs (AMD EPYC), summing to 8.2 min."]}}